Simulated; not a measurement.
{"formula": "LiAc4CuO8", "space_group": "Cmmm", "property": "band gap under pressure", "method": {"name": "r²SCAN, from cells of slightly less and more volume with the shape and atoms relaxed, at 0 K", "program": "dft", "known_error": "In our tests of r²SCAN on nine mostly stiff crystals without moments, the gap's dE/d ln V was on average 1.0 eV from the measured one and its dE/dP 7 meV per GPa, though a soft crystal's error per GPa can be many times that."}, "notes": ["The slopes leave out spin–orbit coupling, which can change them.", "The remaining notes are on the crystal's structure and ground state.", "In our tests on oxides and fluorides of Cu or Ag that is beyond divalent, the gap in r²SCAN was typically 45 to 65% narrower than HSE06's, which may itself be too wide."], "structure": {"cell": {"a": 5.838, "b": 13.05, "c": 5.84}, "sites": [["Li", "2a", 0, 0, 0], ["Cu", "2c", 0.5, 0, 0.5], ["Ac", "4i", 0, 0.3536, 0], ["Ac", "4j", 0, 0.1473, 0.5], ["O", "8m", 0.25, 0.25, 0.2485], ["O", "8o", 0.2707, 0, 0.2711]], "relaxed_in": "r²SCAN", "starting_structure": "a guess, made by putting other elements into another crystal's structure, and relaxing or resizing it with learned potentials"}, "values": {"gap_slope_with_pressure_meV_per_GPa": -17.6, "gap_slope_with_log_volume_eV": 2.0, "least_direct_gap_slope_with_log_volume_eV": 1.95, "hydrostatic_bulk_modulus_GPa": 114}, "ground_state": {"method": "r²SCAN", "program": "dft", "energy_above_hull_meV_per_atom": 14, "band_gap_eV": 0.53, "band_gap_with_spin_orbit_eV": 0.51, "magnetic_order": "none"}, "notes_on_the_results": {"notes": ["With 2% less and more volume (steps of 0.02 in ln V), and the shape and atoms relaxed, the pressure changes by +2.38 and −2.17 GPa, which is a bulk modulus of 114 GPa. Each 1% of volume changes a by 0.32%, b by 0.35% and c by 0.32%.", "The r²SCAN gap changes by −40 meV when squeezed and by +40 meV when stretched, so dE/d ln V is 2.00 eV and dE/dP is −17.6 meV per GPa.", "The least direct gap changes by −39 meV when squeezed and by +38 meV when stretched, so its dE/d ln V is 1.95 eV and its dE/dP is −17.1 meV per GPa."]}, "run_times": {"this_property": ["r²SCAN relaxation in a fixed cell, 6 runs (14 atoms, 200 k-points): from 31 s (3 steps) to 1.8 min (6 steps) on 16 vCPUs (Intel Xeon), summing to 6.0 min.", "r²SCAN single point with band energies, 3 runs (14 atoms, 120 k-points, bands at 40 k-points): 44 to 47 s each on 4 vCPUs (Intel Xeon), summing to 2.3 min.", "Together these used 1.8 vCPU-hours."]}}